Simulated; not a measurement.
{"formula": "Cu2ZnSiTe4", "space_group": "I-42m", "property": "point defect", "of": {"defect": "Mn on Zn's site"}, "method": {"name": "HSE06 supercell at one k-point, with the atoms relaxed from where r²SCAN+rVV10 left them after a search in PBEsol, and corrected for its size, with r²SCAN+rVV10's changes of energy in a larger supercell of 128 atoms", "program": "VASP 6.6.1, with our DFT code for the band gap and the permittivities, and pydefect 0.10.1 for the correction", "known_error": "Twelve levels of V to Ni in five semiconductors, none an oxide or halide, lay 0.2 eV too near the valence band on average and up to 0.75; those tests had no larger supercell and no relaxation in the hybrid."}, "notes": ["Charges from +3 to −3 were calculated, in a supercell of 48 atoms whose images lie 11.1 Å apart. There, at one mean-value k-point, away from Γ, VASP relaxed 34 defect structures with PBEsol, and then, with r²SCAN+rVV10, the best at each charge that the defect held. A relaxation stops, often at its first step in the second functional, once it is predicted to gain under 4 meV more in the first or 8 meV in the second, and that gain is counted. One that runs out of steps may have up to 50 meV left. The size correction (after Kumagai and Oba) uses a static permittivity of 12.6 to 12.7 by axis.", "Where Mn has a partly filled d or f shell, its levels are less sure, since its starting structures and spins are r²SCAN's, and a hybrid too can misplace such a shell.", "Only the nearest neighbours are listed, so longer bonds may be left out.", "The remaining notes are on the crystal's structure and ground state.", "r²SCAN+rVV10 puts Cu's and Ag's filled d levels too high, so such a compound's gap is typically 0.6 to 1.1 eV too narrow, and can close.", "With spin–orbit coupling a gap in r²SCAN+rVV10 is usually too narrow, so it needn't be nearer the real one than the gap without."], "values": {"host_band_gap_eV": 1.14, "stable_charges": [0], "transition_levels": []}, "structure": {"cell": {"a": 5.947, "c": 11.842}, "sites": [["Cu", "4d", 0, 0.5, 0.25], ["Zn", "2a", 0, 0, 0], ["Si", "2b", 0, 0, 0.5], ["Te", "8i", 0.2422, 0.2422, 0.3703]], "relaxed_in": "r²SCAN+rVV10", "starting_structure": "a calculated one from the Materials Project"}, "ground_state": {"method": "r²SCAN+rVV10", "program": "our DFT code", "energy_above_hull_meV_per_atom": 11, "magnetic_order": "none"}, "notes_on_the_results": {"notes": ["VASP then relaxed the perfect cell and four of the defect's structures in HSE06, on the same lattice but without dispersion forces. The perfect cell's atoms moved by up to 0.03 Å, which gained 0.10 eV, and the defect's structures were given the same moves beforehand. The valence-band top is the perfect cell's highest level, moved by r²SCAN's step from its k-point to the true top. The gap of 1.14 eV is HSE06's by our DFT code on r²SCAN's structure, plus the 0.11 eV by which relaxing widened it at the cell's k-point. These values leave out spin–orbit coupling, which narrows the ground state's gap by 0.17 eV.", "With r²SCAN+rVV10, VASP also relaxed the states that are stable or nearly so in a larger supercell, of 128 atoms whose images lie 16.8 Å apart, and corrected them likewise. That changed their energies by +0.02 eV at 0 and −0.02 eV at −1. HSE06 wasn't run in that cell, and its energies at those charges are given the same changes.", "The defect is neutral at every Fermi level, with no level found in the gap. No positive state was found to be stable in the gap. No negative state was found to be stable in the gap (though the crossing (0/−1) lies only 0.38 eV inside the conduction band).", "Counting from the valence-band top, the study from r²SCAN+rVV10's energies, in HSE06's gap of 1.03 eV on r²SCAN's structure, has no level in the gap.", "At a charge of 0, with five unpaired electrons and 98% of the atoms' spin on one Mn, it has 4 Te at 2.73 Å, where Zn had 4 Te at 2.66 Å.", "The defect's own relaxation in HSE06 gained 0.07 eV at +3, 0.00 eV at 0, 0.02 eV at −1 and 0.07 eV at −3."]}, "run_times": {"this_property": ["Our DFT code, r²SCAN single point, 2 runs (8 atoms): 11 s (200 k-points) and 14 s (75 k-points) on 4 vCPUs (Intel Xeon).", "Our DFT code, r²SCAN single point with band energies, 3 runs (8 atoms): from 9 s (5×5×5 k-mesh, bands at 4 k-points) to 24 s (147 k-points, bands at 70 k-points) on 4 vCPUs (Intel Xeon 6975P-C), summing to 44 s.", "Our DFT code, HSE06 single point with band energies (8 atoms, 75 k-points, bands at 3 k-points): 61 s on 16 vCPUs (AMD EPYC).", "Our DFT code, r²SCAN DFPT Γ-point phonons, permittivity and Born charges with their ground state (8 atoms, 200 k-points, further k-points of its own for the field's response): 5.5 min on 4 vCPUs (Intel Xeon Platinum 8488C).", "pydefect, finite-size charge corrections, 40 runs: 2 to 4 s each on 4 vCPUs, summing to 93 s.", "Its runs, timed or not, include those on the perfect crystal, and the semilocal search for the defect's structures."]}}